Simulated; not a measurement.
{"formula": "HfTiCoIr", "space_group": "F-43m", "property": "optical response and colour of a metal", "method": {"name": "r²SCAN", "program": "dft", "known_error": "In our tests on 21 metals, its reflectance near 633 nm missed the measured one by 4 percentage points in the median, but by 19 to 28 in copper, TiN and AuAl₂, and in an earlier test by 38 in VN."}, "notes": ["The spectrum is that of independent particles, without local fields or spin–orbit coupling. The free electrons' damping isn't calculated, but taken as 0.1 eV. The transitions between bands are smeared by 0.1 eV, and their lifetimes, which would smooth peaks and dips, are left out.", "A reflectance is a flat surface's at normal incidence, and the colour is that of its mirror reflection in daylight. They and ε are means over polarisations. The film is free-standing and has that mean ε, and the sunlight is AM1.5G. The sphere is far smaller than the wavelength, and a value for a range is a mean over photon energy. The dip is the lowest clear local minimum from 390 to 750 nm, and its place is only rough.", "These are the figures of the magnetic order that is given, and can change much with that order. The plasma energy and colour can be far off if the moments are false.", "The lowest plasmon is taken as the first energy at which ε₁ rises through zero with an ε₂ under 2, or under 5 if that zero is sharp. The strongest peak of energy loss can lie far higher. Over 8 eV ε₁ often grazes zero, so the plasmon can be many eV wide, and another zero could have counted. Its energy hasn't been tested against measurement.", "The remaining notes are on the crystal's structure and ground state.", "r²SCAN puts the magnetic metals Cr, Fe and Co too low in energy beside many of their compounds, so one that has been made can seem unstable, most of all where that element is among its competing phases.", "r²SCAN can give a metal moments that are too large, or that the real one lacks, and can choose the wrong order."], "values": {"unscreened_plasma_energy_of_free_electrons_eV": 3.52, "lowest_plasmon_eV": 15.21, "interband_onset_eV": null, "reflectance_percent": {"450 nm": 47, "550 nm": 47, "633 nm": 42, "650 nm": 43}, "permittivity_at_633_nm": {"ε1": 9.3, "ε2": 14}, "dip_in_reflectance": {"wavelength_nm": 630, "reflectance_percent": 42}, "interband_ε2": {"0.5 eV": 47, "0.75 eV": 31, "1 eV": 27, "1.25 eV": 27, "1.5 eV": 18, "2 eV": 14, "3 eV": 21, "5 eV": 17}, "colour_CIELAB": {"L*": 74, "a*": -3, "b*": -2, "C*": 4}, "sunlight_absorbed_by_an_opaque_piece_percent": 49, "daylight_through_a_10_nm_film_percent": 25, "absorption_of_a_small_sphere_in_water_um2_per_um3": {"400 to 700 nm": 9.9, "700 to 1350 nm": 6.0}, "mean_interband_ε2_from_800_to_2500_nm": 29}, "structure": {"cell": {"a": 6.295}, "sites": [["Hf", "4a", 0, 0, 0], ["Ti", "4b", 0.5, 0.5, 0.5], ["Co", "4c", 0.25, 0.25, 0.25], ["Ir", "4d", 0.75, 0.75, 0.75]], "relaxed_in": "r²SCAN", "starting_structure": "a calculated one from the Alexandria database"}, "ground_state": {"method": "r²SCAN", "program": "dft", "energy_above_hull_meV_per_atom": 30, "magnetic_order": "ferromagnetic"}, "notes_on_the_results": {"notes": ["The mean ε₁ first rises through zero at 0.83 eV, but with an ε₂ of 30 that is too damped to count as a plasmon. The lowest zero that is sharp, or has little loss, is the plasmon at 15.21 eV.", "Up to 8 eV, the mean ε₂ of the transitions between bands has local peaks of 21 at 3.0 eV and 17 at 5.0 eV. It is already over 1 at 0.3 eV, the lowest energy that is looked at, so no onset is given. A clear window, in which it stays under 1 just above the plasmon, is looked for only where the plasmon lies under 5 eV.", "Between 0.5 and 5 eV, a small sphere of it in water absorbs with its most prominent peak at 1.60 eV, where its cross-section for each volume is 8.8 μm² per μm³ and ε is 4.0 + 16i. By 5 eV that cross-section has risen further, to 29. The sphere's plasmon needs ε₁ near −3.5 and a small ε₂."]}, "run_times": {"this_property": ["r²SCAN single point with independent-particle optics (4 atoms, 3,456 k-points, 78 bands, k·p interpolation between the k-points, spin-polarised): 1.9 min on 4 vCPUs (AMD EPYC)."]}}